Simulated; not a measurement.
{"formula": "BiAlIrO6", "space_group": "P-31c", "property": "Bader charges", "method": {"name": "r²SCAN, with Bader's analysis of the density", "program": "our DFT code", "known_error": "In our tests on over 100 crystals, our DFT code's and VASP's mean charges of an element differed by 0.01 e in the median, and by about 0.3 e at most, in perchlorates, where our DFT code's match a calculation with all the electrons."}, "notes": ["A Bader charge is not an oxidation state: in a salt it's usually smaller, and in an alloy it also counts how the atoms share the space.", "Our own script averages the atoms' charges, and gives any maximum of the density on a bond between two like atoms of a non-metal or metalloid to those atoms.", "The values leave out spin–orbit coupling.", "The remaining notes are on the crystal's structure and ground state.", "The magnetic orders were compared without spin–orbit coupling, which is strong on Ir, and can change which is lowest.", "r²SCAN can choose the wrong magnetic order, or give one to a crystal that really has none."], "caution": "The crystal's structure or ground state is in some doubt; see the notes after the results.", "values": {"mean_charges_e": {"Bi": 2.14, "Al": 2.59, "Ir": 2.25, "O": -1.16}, "mean_basin_volumes_Å3": {"Bi": 17.2, "Al": 3.2, "Ir": 10.7, "O": 13.0}}, "structure": {"cell": {"a": 5.059, "c": 9.834}, "sites": [["Bi", "2b", 0, 0, 0], ["Al", "2c", "1/3", "2/3", 0.25], ["Ir", "2d", "2/3", "1/3", 0.25], ["O", "12i", 0.0043, 0.3724, 0.1434]], "relaxed_in": "r²SCAN", "starting_structure": "a calculated one from the Alexandria database"}, "ground_state": {"method": "r²SCAN", "program": "our DFT code", "energy_above_hull_meV_per_atom": 24, "magnetic_order": "antiferromagnetic"}, "notes_on_the_results": {"notes": ["The remaining notes are on the crystal's structure and ground state.", "Without a U, the gap in r²SCAN of a compound with moments on an open d shell can be several times too narrow."]}, "run_times": {"this_property": ["Our DFT code, r²SCAN single point with Bader charges (36 atoms, 90 k-points, spin-polarised): 35 s on 16 vCPUs (AMD EPYC)."]}}